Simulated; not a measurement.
{"formula": "BaY2Si2O7F2", "space_group": "P-1", "property": "point defect", "of": {"defect": "P on Si's site", "site": ["Si", "2i", 0.372, 0.7516, 0.5656]}, "method": {"name": "DD-RSH-CAM supercell at one k-point, with the atoms held where r²SCAN left them after a search in PBEsol, and corrected for its size", "program": "VASP 6.6.1, with our DFT code for the band gap and the permittivities, and pydefect 0.10.1 for the correction", "known_error": "Seventeen donors' levels were 0.19 eV from measured ones on average, but the six deeper than 0.1 eV were 0.4 off and the worst 1.7."}, "notes": ["Only the nearest neighbours are listed, so longer bonds may be left out.", "In our tests on nine oxides of Zn, Cd or main-group metals, DD-RSH-CAM's gap was always wider than the measured one, by 0.7 eV on average. So this gap may be too wide, and levels may lie nearer one edge or both than is given.", "The remaining notes are on the crystal's structure and ground state.", "The gap in r²SCAN is typically 20 to 30% too narrow, by our tests."], "caution": "Some of these results are doubtful; see the notes after them.", "structure": {"cell": {"a": 5.168, "b": 6.842, "c": 11.744, "alpha": 92.96, "beta": 102.14, "gamma": 111.48}, "sites": [["Ba", "2i", 0.094, 0.3803, 0.2497], ["Y", "2i", 0.1729, 0.2017, 0.624], ["Y", "2i", 0.3166, 0.1948, 0.9559], ["Si", "2i", 0.2722, 0.9321, 0.218], ["Si", "2i", 0.372, 0.7516, 0.5656], ["O", "2i", 0.0215, 0.2737, 0.7909], ["O", "2i", 0.1272, 0.8534, 0.5558], ["O", "2i", 0.1722, 0.0587, 0.1168], ["O", "2i", 0.2942, 0.554, 0.6399], ["O", "2i", 0.3171, 0.0689, 0.3476], ["O", "2i", 0.4253, 0.7027, 0.4395], ["O", "2i", 0.448, 0.1183, 0.7846], ["F", "2i", 0.2862, 0.8261, 0.9457], ["F", "2i", 0.346, 0.4817, 0.0705]], "relaxed_in": "r²SCAN", "starting_structure": "a measured one from the Crystallography Open Database"}, "values": {"host_band_gap_eV": 9.04, "stable_charges": [1, -1, -3], "transition_levels": [{"charges": "+1/-1", "above_valence_band_eV": 7.18, "below_conduction_band_eV": 1.86}, {"charges": "-1/-3", "above_valence_band_eV": 7.47, "below_conduction_band_eV": 1.57}]}, "ground_state": {"method": "r²SCAN", "program": "our DFT code", "energy_above_hull_meV_per_atom": 0, "magnetic_order": "none"}, "notes_on_the_results": {"notes": ["Charges from +1 to −3 were calculated, in a supercell of 84 atoms whose images lie 10.0 Å apart. There, at one mean-value k-point, away from Γ, VASP relaxed 25 defect structures with PBEsol, and then, with r²SCAN, the best at each charge that the defect held. A relaxation stops, often at its first step in the second functional, once it is predicted to gain under 4 meV more in the first or 8 meV in the second, and that gain is counted. One that runs out of steps may have up to 50 meV left. The size correction (after Kumagai and Oba) uses a static permittivity of 9.1 to 10.8 by axis. Of two sites it is on the one that is lowest at a charge of +1, by 0.14 eV in PBEsol. Its other charges were started only there, and on another site its levels may differ.", "VASP then ran DD-RSH-CAM on six of the defect's structures and on the perfect cell, with the atoms held. Those are the states that were stable in r²SCAN or might become so, and the hybrid hasn't tested any other charge. The valence-band top is the perfect cell's highest level, moved by r²SCAN's step from its k-point to the true top, and the gap of 9.0 eV is DD-RSH-CAM's by our DFT code. DD-RSH-CAM's share of exact exchange falls from 100% at short range to 33% at long range, which is the inverse of the crystal's electronic permittivity, and is half way between at 0.3 Å.", "As the Fermi level rises through the gap, the defect's charge goes from +1 to −1, then −3. (+1/−1) lies 7.18 eV above the valence-band top and 1.86 eV below the conduction-band bottom. It takes more than one electron at once (negative U), and there the charge 0 lies 0.77 eV higher. (−1/−3) lies 7.47 eV above the valence-band top and 1.57 eV below the conduction-band bottom. It takes more than one electron at once (negative U), and there the charge −2 lies 0.11 eV higher.", "Counting from the valence-band top, the study from r²SCAN's energies, in HSE06's gap of 6.9 eV, has (+1/0) at 5.36 eV; (0/−1) at 5.39 eV; (−1/−3) at 5.84 eV. That puts (+1/0) 1.57 eV, (0/−1) 1.54 eV and (−1/−3) 1.09 eV below HSE06's conduction-band bottom. That study's energy at a charge of 0 isn't plain r²SCAN's, whose self-interaction tends to spread a carrier. The trapped electron's energy is taken from its orbital, as calculated in the same structure without that carrier. Not all of that study's levels are settled.", "At a charge of +1, it has 4 O at 1.51 to 1.60 Å, where Si had 4 O at 1.60 to 1.69 Å. At a charge of −1, it has 3 O at 1.59 to 1.70 Å, where Si had 4 O at 1.60 to 1.69 Å (of which 1 O is now 2.89 Å away), and one O atom has moved 1.4 Å away from the defect's site. At a charge of −3, it has 2 O at 1.67 to 1.73 Å, where Si had 4 O at 1.60 to 1.69 Å (of which 2 O are now 2.76 to 2.83 Å away), and lies 0.7 Å off the site, and one O atom has moved 1.6 Å away from the defect's site.", "At a charge of −1, DD-RSH-CAM leaves a force of 1.3 eV/Å, net of any in the perfect cell, on an atom, so that state might gain up to some tenths of an eV by relaxing. With self-interaction taken out, the study in r²SCAN traps an electron 1.57 eV from the conduction-band bottom, at a charge of 0. Methods can differ by half an eV or more on such a carrier, even on one structure."]}, "run_times": {"this_property": ["Our DFT code, r²SCAN DFPT permittivity and Born charges with their ground state (28 atoms, 30 k-points, further k-points of its own for the field's response): 30 s on 16 vCPUs (AMD EPYC).", "Our DFT code, RPA@r²SCAN dielectric matrix at one q-point with its ground state (28 atoms, 4 k-points, 1,560 empty bands, 150 eV screening cutoff): 82 s on 16 vCPUs (AMD EPYC).", "Our DFT code, DD-RSH-CAM single point (28 atoms, 18 k-points): 2.5 min on 16 vCPUs (AMD EPYC).", "Our DFT code, DD-RSH-CAM's screened stand-in single point with band energies (28 atoms, 18 k-points, bands at 1 k-point): 3.0 min on 16 vCPUs (AMD EPYC).", "Our DFT code, r²SCAN single point (28 atoms, 30 k-points): 21 s on 4 vCPUs (Intel Xeon Platinum 8488C).", "Our DFT code, HSE06 single point with band energies (28 atoms, 18 k-points, bands at 1 k-point): 2.9 min on 16 vCPUs (AMD EPYC).", "Our DFT code, r²SCAN single point with band energies (28 atoms, 72 k-points, bands at 4 k-points): 14 s on 16 vCPUs (AMD EPYC).", "Our DFT code, r²SCAN DFPT Γ-point phonons, permittivity and Born charges with their ground state (28 atoms, 30 k-points, further k-points of its own for the field's response): 90 s on 16 vCPUs (AMD EPYC).", "pydefect, finite-size charge corrections, 36 runs: 2 to 4 s each on 4 vCPUs, summing to 88 s.", "Its runs, timed or not, include those on the perfect crystal, and the semilocal search for the defect's structures."]}}